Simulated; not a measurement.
{"conductor": "Al3Ir (space group P6_3/mmc)", "space_group": "P6_3/mmc (194)", "shape": "a free-standing (10-10) film with both faces ending in Al", "atoms_in_the_bare_cut's_repeat": "Al14Ir4", "nominal_thickness_nm_at_r²SCAN's_lattice": 0.83, "series": ["The (10-10) films of Al3Ir (space group P6_3/mmc) with both faces ending in Al"], "about": "The ballistic conductance counts the channels that are open along the current, with the atoms at rest. It's the most that this perfect periodic structure could pass, with ideal contacts, and isn't a resistivity: a real line conducts far less once it's longer than a mean free path, and roughness can scatter its surface's states most.", "method": "Plane-wave PAW DFT in VASP, in r²SCAN, PBEsol, RPBE and PBEsol+SOC, at 450 eV, with the datasets Al and Ir, about 15 Å of vacuum and no dipole correction. The structure is r²SCAN's, and in PBEsol and RPBE it's scaled evenly to that method's own bulk volume, without being relaxed again. PBEsol+SOC adds spin–orbit coupling to PBEsol's converged potential, without further self-consistency. The self-consistent run, which gives the work function, has a Gaussian smearing of 0.06 eV, and k-points that span 60 Å or more. In its fixed potential we took the bands and their slopes at 396 k-points in r²SCAN, on a mesh that is 2 times as fine near the Fermi level. Our own script then continued each level linearly across its cell of that mesh, found the chemical potential at 300 K, and averaged the number of open channels over the electrons' energies. The bulk's values are calculated likewise, along the same direction. The nominal thickness is that of a layer that holds the conductor's atoms at the bulk's mean volume for an atom. The excess energy is at 0 K, over as much of the bulk crystal as its atoms make, with the rest as Al metal. That is a lower bound, as the conductor may form a richer compound before it can stand beside that element. 1 fΩ m² is 10⁻¹⁵ Ω m², and one quantum is 77.5 µS.", "structure_found_by": "It's a flat cut through the crystal. It keeps r²SCAN's bulk lattice along its plane, in the shortest repeat. PBEsol relaxed all its atoms, both as cut and from a shaken start with no symmetry. The shaken one ended 0.547 eV lower, and r²SCAN then relaxed that. Longer repeats and other packings weren't searched, so it needn't be the lowest form, and a real film might reconstruct or break up. r²SCAN's relaxation has 0.1 eV of smearing, and k-points that span 40 Å or more. With those it also tried a start with parallel moments and one with mixed signs. No moment of 0.1 μB stayed that lowers the cell by 3 meV, so the final runs start with no spin.", "tests": "Our sums gave free electrons' exact conductance within 1% in one, two and three dimensions, but they can miscount at a node or a small gap, usually upwards, unless the mesh there is very fine. Several metals' bulk conductances are within about 1% of those that a second code, our DFT code, gave by another method, and CoSi's and CuAl2's within 3%. A finer mesh moved most tested bulks' by at most about 1%. In seven films, of Cu, Ru, Mo, NiAl, MoP, CoSi and NbAs, a cutoff of 600 eV, 5 Å more vacuum, denser k-points or a finer mesh for the bands moved r²SCAN's conductance by at most 1.1%, its excess energy by 0.4% and its work function by 0.03 eV (0.7%). ", "lab_check": "The conductance hasn't been checked against measurements. The work functions missed our check, on 24 clean faces of ten elements, in films of 1.5 nm or more, against Derry, Kern and Worth's recommended values (as arXiv:1902.07811 quotes them). On average r²SCAN's were 0.28 eV (5.9%) off, PBEsol's 0.20 eV (4.2%) and RPBE's 0.41 eV (8.7%), mostly too low, where our mark was 5%. Their changes between faces were 38 to 43% off, against a mark of 35%, though about 89% had the right sign.", "results": {"r²SCAN": {"ballistic_conductance_along": {"[1-210]": {"in_quanta_of_2e2_over_h_per_nm_of_width": 3.87, "per_area_of_the_cross_section_per_fOhm_m2": 0.36, "the_bulk's_per_fOhm_m2": 0.235, "over_the_bulk's": 1.53, "quanta_with_the_chemical_potential_shifted_by_eV": {"-0.2": 4.51, "-0.1": 4.34, "+0.1": 3.1, "+0.2": 3.26}, "conductivity_over_the_bulk's_if_all_states_had_one_lifetime": 1.9}, "[0001]": {"in_quanta_of_2e2_over_h_per_nm_of_width": 1.64, "per_area_of_the_cross_section_per_fOhm_m2": 0.153, "the_bulk's_per_fOhm_m2": 0.333, "over_the_bulk's": 0.46, "quanta_with_the_chemical_potential_shifted_by_eV": {"-0.2": 2.68, "-0.1": 2.21, "+0.1": 1.23, "+0.2": 1.22}, "conductivity_over_the_bulk's_if_all_states_had_one_lifetime": 0.317}}, "density_of_states_at_the_chemical_potential_per_eV_and_atom_of_the_conductor": 0.203, "the_bulk's_density_of_states": 0.224, "work_function_eV": 4.22, "excess_energy_eV_per_atom": 0.356, "excess_energy_per_nominal_surface_J_m2": 1.55}, "PBEsol": {"lengths_scaled_by": 0.9998, "ballistic_conductance_along": {"[1-210]": {"in_quanta_of_2e2_over_h_per_nm_of_width": 3.84, "per_area_of_the_cross_section_per_fOhm_m2": 0.358, "the_bulk's_per_fOhm_m2": 0.268, "over_the_bulk's": 1.33, "quanta_with_the_chemical_potential_shifted_by_eV": {"-0.2": 4.72, "-0.1": 4.27, "+0.1": 3.14, "+0.2": 3.86}, "conductivity_over_the_bulk's_if_all_states_had_one_lifetime": 1.53}, "[0001]": {"in_quanta_of_2e2_over_h_per_nm_of_width": 1.8, "per_area_of_the_cross_section_per_fOhm_m2": 0.168, "the_bulk's_per_fOhm_m2": 0.392, "over_the_bulk's": 0.427, "quanta_with_the_chemical_potential_shifted_by_eV": {"-0.2": 2.84, "-0.1": 2.27, "+0.1": 1.23, "+0.2": 2.05}, "conductivity_over_the_bulk's_if_all_states_had_one_lifetime": 0.26}}, "density_of_states_at_the_chemical_potential_per_eV_and_atom_of_the_conductor": 0.269, "the_bulk's_density_of_states": 0.249, "work_function_eV": 4.2, "excess_energy_eV_per_atom": 0.357, "excess_energy_per_nominal_surface_J_m2": 1.56}, "RPBE": {"lengths_scaled_by": 1.0118, "ballistic_conductance_along": {"[1-210]": {"in_quanta_of_2e2_over_h_per_nm_of_width": 3.64, "per_area_of_the_cross_section_per_fOhm_m2": 0.335, "the_bulk's_per_fOhm_m2": 0.259, "over_the_bulk's": 1.29, "quanta_with_the_chemical_potential_shifted_by_eV": {"-0.2": 4.58, "-0.1": 4.08, "+0.1": 3.3, "+0.2": 4.57}, "conductivity_over_the_bulk's_if_all_states_had_one_lifetime": 1.47}, "[0001]": {"in_quanta_of_2e2_over_h_per_nm_of_width": 1.79, "per_area_of_the_cross_section_per_fOhm_m2": 0.164, "the_bulk's_per_fOhm_m2": 0.377, "over_the_bulk's": 0.436, "quanta_with_the_chemical_potential_shifted_by_eV": {"-0.2": 2.83, "-0.1": 2.27, "+0.1": 1.39, "+0.2": 2.48}, "conductivity_over_the_bulk's_if_all_states_had_one_lifetime": 0.264}}, "density_of_states_at_the_chemical_potential_per_eV_and_atom_of_the_conductor": 0.267, "the_bulk's_density_of_states": 0.251, "work_function_eV": 4.09, "excess_energy_eV_per_atom": 0.299, "excess_energy_per_nominal_surface_J_m2": 1.27}, "PBEsol+SOC": {"lengths_scaled_by": 0.9998, "ballistic_conductance_along": {"[1-210]": {"in_quanta_of_2e2_over_h_per_nm_of_width": 3.67, "per_area_of_the_cross_section_per_fOhm_m2": 0.342, "the_bulk's_per_fOhm_m2": 0.267, "over_the_bulk's": 1.28, "quanta_with_the_chemical_potential_shifted_by_eV": {"-0.2": 4.53, "-0.1": 4.18, "+0.1": 3.14, "+0.2": 3.83}, "conductivity_over_the_bulk's_if_all_states_had_one_lifetime": 1.46}, "[0001]": {"in_quanta_of_2e2_over_h_per_nm_of_width": 1.57, "per_area_of_the_cross_section_per_fOhm_m2": 0.146, "the_bulk's_per_fOhm_m2": 0.379, "over_the_bulk's": 0.387, "quanta_with_the_chemical_potential_shifted_by_eV": {"-0.2": 2.56, "-0.1": 1.89, "+0.1": 1.13, "+0.2": 1.77}, "conductivity_over_the_bulk's_if_all_states_had_one_lifetime": 0.239}}, "density_of_states_at_the_chemical_potential_per_eV_and_atom_of_the_conductor": 0.245, "the_bulk's_density_of_states": 0.254}}, "agreement_on_the_conductance_per_area": {"[1-210]": {"range_across_methods_as_percent_of_their_mean": 7, "it_is": "above the bulk's in every method"}, "[0001]": {"range_across_methods_as_percent_of_their_mean": 13, "it_is": "below the bulk's in every method"}}, "inside_the_film": {"about": "In r²SCAN. The shares of the conductance along [1-210] weigh each state by its projections on the atoms' spheres, which favour d orbitals.", "layers": 7, "spacings_of_the_top_layers_in_the_bulk_and_here_A": [[1.232, 1.284], [1.232, 1.171], [1.232, 1.291]], "percent_of_the_conductance_by_layer_from_the_top": [["Al2", 8.1], ["Al2Ir", 19.7], ["Al2Ir", 20.2], ["Al2", 3.9], ["Al2Ir", 20.3], ["Al2Ir", 19.8], ["Al2", 8.0]]}, "structure_in_r²SCAN": {"repeat_A": [[4.2693, 0.0, 0.0], [0.0, 7.7377, 0.0]], "currents'_directions": {"[1-210]": [1.0, 0.0, 0.0], "[0001]": [0.0, 1.0, 0.0]}, "atoms_A": [["Al", -0.003, 5.277, 7.312], ["Al", -0.005, 2.52, 7.58], ["Ir", 2.13, 1.93, 8.858], ["Al", 2.129, 7.097, 8.636], ["Al", 2.132, 4.418, 8.702], ["Ir", -0.005, 5.865, 9.847], ["Al", -0.004, 3.299, 10.21], ["Al", -0.005, 8.407, 9.653], ["Al", 2.129, 5.718, 11.118], ["Al", 2.13, 1.853, 11.268], ["Ir", -0.005, 1.992, 12.537], ["Al", -0.006, 7.163, 12.175], ["Al", -0.005, 4.533, 12.741], ["Ir", 2.13, 5.796, 13.529], ["Al", 2.13, 3.224, 13.757], ["Al", 2.129, 8.284, 13.681], ["Al", -0.005, 6.392, 14.806], ["Al", -0.006, 1.409, 15.073]]}, "run_times": ["r²SCAN relaxation of a bulk crystal, in VASP, 4 runs (1 to 8 atoms): 12 to 162 s each on 16 vCPUs (AMD EPYC, Intel Xeon).", "r²SCAN bands of a bulk crystal, in VASP (8 atoms): 291 s on 32 vCPUs (AMD EPYC).", "PBEsol relaxation of a bulk crystal, in VASP, 4 runs (1 to 8 atoms): 6 to 60 s each on 16 vCPUs (AMD EPYC, Intel Xeon).", "PBEsol bands of a bulk crystal, in VASP (8 atoms): 120 s on 32 vCPUs (Intel Xeon).", "RPBE relaxation of a bulk crystal, in VASP, 4 runs (1 to 8 atoms): 6 to 88 s each on 16 vCPUs (AMD EPYC).", "RPBE bands of a bulk crystal, in VASP (8 atoms): 118 s on 32 vCPUs (AMD EPYC).", "PBEsol bands with spin–orbit coupling of a bulk crystal, in VASP (8 atoms): 582 s on 32 vCPUs (Intel Xeon).", "PBEsol relaxation of a film, in VASP, 2 runs (18 atoms): 165 to 861 s each on 32 vCPUs (AMD EPYC, Intel Xeon).", "r²SCAN relaxation of a film, in VASP (18 atoms): 699 s on 32 vCPUs (AMD EPYC).", "r²SCAN single point of a film, in VASP, 2 runs (18 atoms): 524 to 1,509 s each on 32 vCPUs (AMD EPYC, Intel Xeon).", "r²SCAN bands of a film, in VASP (18 atoms): 5,346 s on 32 vCPUs (AMD EPYC).", "r²SCAN single point of a bulk crystal, in VASP, 2 runs (1 to 8 atoms): 20 to 303 s each on 16 vCPUs (AMD EPYC).", "PBEsol bands of a film, in VASP (18 atoms): 1,214 s on 32 vCPUs (AMD EPYC).", "PBEsol single point of a bulk crystal, in VASP, 2 runs (1 to 8 atoms): 5 to 94 s each on 16 vCPUs (AMD EPYC).", "RPBE bands of a film, in VASP (18 atoms): 940 s on 32 vCPUs (Intel Xeon).", "RPBE single point of a bulk crystal, in VASP, 2 runs (1 to 8 atoms): 37 to 77 s each on 16 vCPUs (AMD EPYC, Intel Xeon).", "PBEsol bands with spin–orbit coupling of a film, in VASP (18 atoms): 7,684 s on 32 vCPUs (Intel Xeon)."]}